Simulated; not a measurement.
{"formula": "BaIn2Sn4", "space_group": "Cmmm", "property": "Mössbauer parameters", "of": {"nucleus": "119Sn"}, "method": {"name": "r²SCAN", "program": "dft", "known_error": "In our tests its isomer shifts missed 27 measured ones by 0.12 mm/s on average, and its splittings were typically a quarter off, and too large for tin(II)."}, "notes": ["The parameters are for atoms at rest. Velocities are for the γ ray of 23.87 keV. The splitting has the sign of eQVzz, for the excited level's tabulated quadrupole moment Q of −132 mb (Stone, IAEA, INDC(NDS)-0833, 2021). A site's number counts its element's sites in the structure's order.", "The isomer shift is against CaSnO₃ or SnO₂, from the density at the nucleus by a straight line that is fitted to the measured shifts of 27 sites. How well it ranks similar crystals hasn't been tested.", "Spin–orbit coupling is left out, which can move the gradients at and beside In and Sn. In our tests it moved some heavy elements' by next to nothing, and Bi's in Bi₂Se₃ by over half.", "Where the asymmetry is near 1, the signs and Vzz's axis say little.", "The remaining notes are on the crystal's structure and ground state.", "r²SCAN puts grey tin, the reference for Sn, about 0.1 eV per atom too far below white tin, the metal (against the real difference in Mehl et al., arXiv:2010.07168). So a metal's formation energy can be about 0.1 eV too high for each Sn atom, as our fit to measured intermetallics also finds, with a wide scatter. That changes its energy above the hull only where elemental Sn is a competing phase."], "structure": {"cell": {"a": 5.74, "b": 13.817, "c": 5.441}, "sites": [["Ba", "2a", 0, 0, 0], ["In", "4j", 0, 0.3957, 0.5], ["Sn", "4i", 0, 0.2849, 0], ["Sn", "4j", 0, 0.1741, 0.5]], "relaxed_in": "r²SCAN", "starting_structure": "a calculated one from the Alexandria database"}, "values": {"sites": {"Sn1": {"isomer_shift_mm_per_s": 2.41, "quadrupole_splitting_mm_per_s": 0.56, "Vzz_1e21_V_per_m2": 5.88, "asymmetry": 1.0}, "Sn2": {"isomer_shift_mm_per_s": 2.46, "quadrupole_splitting_mm_per_s": -0.39, "Vzz_1e21_V_per_m2": 4.62, "asymmetry": 0.17, "Vzz_axis": "along a"}}, "mean_isomer_shift_mm_per_s": 2.43}, "ground_state": {"method": "r²SCAN", "program": "dft", "energy_above_hull_meV_per_atom": 104, "magnetic_order": "none"}, "notes_on_the_results": {"notes": ["At Sn1, a coarser mesh of k-points changes the quadrupole splitting by 0.03 mm/s.", "At Sn1 the asymmetry is so near 1 that the quadrupole splitting and Vzz have no sign.", "By Löwdin's projections, Sn1's valence shell holds 1.49 s and 2.51 p electrons, of which the p orbital along the axis of Vzz holds 0.76 electrons, and the two across it 0.87 each on average; Sn2's valence shell holds 1.47 s and 2.51 p electrons, of which the p orbital along the axis of Vzz holds 0.80 electrons, and the two across it 0.85 each on average. These counts move charge from anions to cations, so they compare only between sites with like neighbours, and to about 0.03 electron. In our tests an imbalance of under 0.2 electron followed the gradient poorly. In a few test crystals an s electron was worth about +3.6 mm/s of shift, and a p electron −0.4."]}, "run_times": {"this_property": ["r²SCAN single point with electric field gradients, 2 runs (7 atoms): 13 s (864 k-points) and 22 s (1,872 k-points) on 16 vCPUs (AMD EPYC).", "r²SCAN single point (7 atoms, 400 k-points): 34 s on 4 vCPUs (AMD EPYC).", "Together these used 12 vCPU-minutes."]}}